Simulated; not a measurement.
{"formula": "CdRuCl6", "space_group": "C2/m", "property": "band gap", "method": {"name": "HSE06, without phonons or spin–orbit coupling", "program": "dft", "known_error": "In our one test on a magnet of a 4d or 5d metal HSE06's gap was about 2 eV wider than the measured one, and in 44 magnetic insulators of 3d metals it missed by 0.7 eV on average."}, "notes": ["Whether the gap is direct is judged in the zone of the magnetic cell, which is twice as large as the crystal's primitive cell and folds its bands.", "The remaining notes are on the crystal's structure and ground state.", "r²SCAN+rVV10 can choose the wrong magnetic order, or give one to a crystal that really has none."], "caution": "The crystal's structure or ground state is in some doubt; see the notes after the results.", "values": {"band_gap_eV": 2.05, "gap_type": "direct", "least_direct_gap_eV": 2.05}, "structure": {"cell": {"a": 7.545, "b": 9.776, "c": 6.49, "beta": 109.89}, "sites": [["Cd", "2a", 0, 0, 0], ["Ru", "2c", 0, 0, 0.5], ["Cl", "4i", 0.2644, 0, 0.3921], ["Cl", "8j", 0.132, 0.1668, 0.7671]], "relaxed_in": "r²SCAN+rVV10", "starting_structure": "a calculated one from the Alexandria database"}, "ground_state": {"method": "r²SCAN+rVV10", "program": "dft", "energy_above_hull_meV_per_atom": 75, "band_gap_eV": 0.69, "magnetic_order": "antiferromagnetic"}, "notes_on_the_results": {"notes": ["The remaining notes are on the crystal's structure and ground state.", "The ground state leaves out spin–orbit coupling, which is strong on Ru, and can change or remove the moments, and with them the order and any gap."]}, "run_times": {"this_property": ["HSE06 single point with band energies (16 atoms, 18 k-points, bands at 5 k-points, spin-polarised): 86 s on 16 vCPUs (Intel Xeon)."]}}